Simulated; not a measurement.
{"property": "migration barrier, by several methods", "host": "Y2O3", "host_structure": "bixbyite", "defect": "interstitial Co", "charge": 1, "unpaired_electrons": 2, "definition": "The highest point of the lowest path that was found on which the guest can travel without end in at least one direction, counted from the defect's lowest form (a form is a relaxed local minimum), at a fixed charge and spin. As for diffusion in equilibrium, the path needn't pass through that form, though a guest that starts there has to get out of it first. The guest may take a host atom's site while that atom stays beside it (within 3.3 Å for the lowest form, unless the path has a lower one, and about 4.7 Å on the way, or 0.3 Å more in the larger cell). It leaves out the energy to form the defect, and any trapping at others. That path is r²SCAN's, for travel in all three dimensions. A rough first look in r²SCAN tried the charges +3, +2, +1 and 0. This one was taken as the lowest of those over part of the gap. It needn't be the stable one at a given Fermi level.", "in_every_method": "The structures are r²SCAN's, in fixed supercells on the host's r²SCAN lattice, and the other methods' values are at those. A method shares the doubts of those that it builds on. There is no zero-point, thermal or spin–orbit term, and the two functionals have no added dispersion term. The number of unpaired electrons is held. A charged cell has a uniform background, and no correction, which would nearly cancel in a barrier.", "check_against_measurements": "The only measured barriers of interstitials in oxides were of H, Li and He in TiO₂, SnO₂ and In₂O₃. The methods agreed far better with each other than with those. The search can miss a lower form or path, which no later method would mend, and a measured barrier can include trapping or be along a harder direction.", "methods": [{"method": "r²SCAN", "program": "dft", "how": "Plane-wave PAW DFT, on the host's r²SCAN lattice, with the supercell fixed and all atoms free. Forms were relaxed from many starts and joined by climbing-image elastic bands, in r²SCAN at 420 eV, in 80 sites with one mean-value k-point. The search then went on from its low forms and hops in 320 sites with the Γ point. In all it took 95 relaxations and 42 bands in r²SCAN. r²SCAN's barrier is from single points on the deciding structures, at 520 eV with one mean-value k-point. Those runs were made earlier, and aren't among the times below.", "known_error": "It missed 5 measured barriers in oxides by 0.42 eV on average (at worst 1.16 too low).", "barrier_eV": 1.05}, {"method": "HSE06", "program": "dft", "how": "r²SCAN's value, plus the change from r²SCAN to HSE06 in self-consistent single points, in 80 sites at 520 eV with one mean-value k-point.", "known_error": "It missed 5 measured barriers in oxides by 0.44 eV on average (at worst 1.17 too low).", "barrier_eV": 1.13}, {"method": "RPA+ on r²SCAN's orbitals", "program": "dft", "how": "r²SCAN's value, plus the change from r²SCAN to exact exchange with random-phase correlation and a local short-range correction, evaluated once on r²SCAN's orbitals. That is for the whole cell of 80 sites at 500 eV, without the cores' correlation, at the one k-point (½, ½, 0).", "known_error": "It missed 5 measured barriers in oxides by 0.47 eV on average (at worst 1.16 too low). Another k-point moved its change by up to 0.24 eV in a test with a small gap, and by 0.03 or less in four others.", "barrier_eV": 1.09, "each_run_with_its_scf": ["25.5 minutes on 32 vCPUs, with 25 GiB", "24.9 minutes on 32 vCPUs, with 25 GiB"]}, {"method": "RPA+ on HSE06's orbitals", "program": "dft", "how": "HSE06's value, plus the change from HSE06 to exact exchange with random-phase correlation and a local short-range correction, evaluated once on HSE06's orbitals. That is for the whole cell of 80 sites at 500 eV, without the cores' correlation, at the one k-point (½, ½, 0).", "known_error": "It missed 5 measured barriers in oxides by 0.47 eV on average (at worst 1.16 too low). Other k-points moved its change by up to 0.05 eV in five hops in Si and Ge.", "barrier_eV": 1.11, "each_run_with_its_scf": ["30.0 minutes on 32 vCPUs, with 30 GiB", "31.9 minutes on 32 vCPUs, with 30 GiB"]}, {"method": "CCSD(T) embedded in RPA+", "program": "dft", "how": "The value in RPA+ on HSE06's orbitals, plus the change when coupled cluster with singles, doubles and perturbative triples replaces it for a region around the defect, in the same cell and at the same k-point. It keeps about 8 to 11 virtual natural orbitals for each occupied one, with an MP2 correction for more. The rest of the crystal stays in RPA+.", "known_error": "It missed 5 measured barriers in oxides by 0.46 eV on average (at worst 1.13 too low). A larger region or more virtual orbitals moved it by up to 0.03 eV in five simple closed-shell hops.", "why_null": "It wasn't run, since a region of whole shells, with all the nearest neighbours of the atoms that change, would have over about 33 occupied orbitals, the limit that was set for these machines' memory.", "barrier_eV": null}], "structures": {"about": "r²SCAN's places in the smaller cell, in Å, of the atoms near the change, at the minimum and then at the saddle, where like atoms are paired by nearness. The saddle needn't lie beside the minimum, so the arrows needn't show a single hop, and an atom's periodic image may be nearer to the guest than the place that is shown.", "unit_cell_ang": [[10.609, 0.0, 0.0], [0.0, 10.609, 0.0], [0.0, 0.0, 10.609]], "supercell_ang": [[0.0, 10.609, 0.0], [10.609, 0.0, 0.0], [0.0, 0.0, -10.609]], "atoms": ["Co 0.00 0.00 0.00 → -0.93 -1.79 -1.85", "O -1.29 -1.16 -3.72 → -1.33 -1.13 -3.62", "O -1.16 -3.72 -1.29 → -1.18 -3.63 -1.25", "O 1.10 -1.52 -1.25 → 1.02 -1.62 -1.28", "O 1.25 -1.10 1.52 → 1.27 -1.18 1.64", "O -1.10 1.52 1.25 → -1.15 1.58 1.25", "O -1.25 1.10 -1.52 → -1.24 1.18 -1.65", "O -1.52 -1.25 1.10 → -1.61 -1.30 1.20", "O 1.52 1.25 -1.10 → 1.64 1.30 -1.18", "Y -2.66 -2.65 -2.66 → -2.97 -2.87 -2.85", "Y 0.33 0.01 -2.75 → 0.46 0.19 -2.73", "Y 0.01 -2.75 0.33 → 0.04 -2.71 0.52", "Y 2.75 -0.33 -0.01 → 2.63 -0.34 0.02", "Y -0.33 -0.01 2.75 → -0.36 0.00 2.67", "Y -2.75 0.33 0.01 → -2.62 0.29 -0.04", "Y -0.01 2.75 -0.33 → 0.00 2.67 -0.34", "O -3.72 -1.29 -1.16 → -3.69 -1.35 -1.23"]}, "run_times": ["r²SCAN single point, in the DFT code, 2 runs (81 atoms): 18 to 32 s each on 16 vCPUs (AMD EPYC).", "HSE06 single point, in the DFT code, 2 runs (81 atoms): 123 to 215 s each on 16 vCPUs (AMD EPYC).", "RPA+ single point on r²SCAN's orbitals, in the DFT code, 2 runs (81 atoms): 1,499 to 1,532 s each on 32 vCPUs (AMD EPYC).", "RPA+ single point on HSE06's orbitals, in the DFT code, 2 runs (81 atoms): 1,799 to 1,914 s each on 32 vCPUs (AMD EPYC)."]}